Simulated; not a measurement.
{"formula": "CeNi2", "space_group": "Fd-3m", "property": "relaxed structure and formation energy", "method": {"name": "r²SCAN", "program": "dft", "known_error": "On alloys and other crystals with few anions or none in our tests, it missed measured formation enthalpies by 0.05 eV per atom and volumes by 1.5% on average."}, "notes": ["A learned potential took the relaxation's first steps, and DFT finished it. No distortion of lower symmetry was looked for, except any that an order of spins or orbitals brings, so the crystal may be unstable against one.", "The hull is built from a list of measured and predicted phases of these elements, in the same method. Most of those were relaxed by a learned potential and then loosely by DFT, which in a few left the potential's cell as it was.", "In our tests the cohesive energies of 22 transition metals missed by 0.4 eV per atom on average, and a compound carries its elements' errors in proportion.", "The states at the Fermi level are averaged over about 0.1 eV.", "The formation energy is relative to fcc Ce and ferromagnetic fcc Ni.", "r²SCAN leaves the 4f electron of trivalent Ce at the Fermi level, which can make an insulator a metal. A partly filled 4f shell has several states in r²SCAN, and a calculation can end in one that is up to 0.1 eV per atom above the lowest."], "structure": {"origin_choice": 2, "cell": {"a": 7.122}, "sites": [["Ce", "8a", 0.125, 0.125, 0.125], ["Ni", "16d", 0.5, 0.5, 0.5]], "relaxed_in": "r²SCAN", "before_relaxation": {"source": "a measured one from the Crystallography Open Database", "space_group": "Fd-3m", "origin_choice": 2, "cell": {"a": 7.225}, "sites": [["Ce", "8a", 0.125, 0.125, 0.125], ["Ni", "16d", 0.5, 0.5, 0.5]]}}, "values": {"formation_energy_eV_per_atom": -0.313, "energy_above_hull_meV_per_atom": 35, "cohesive_energy_eV_per_atom": 4.74, "band_gap_eV": 0.0, "states_at_fermi_level_per_eV_per_atom": 1.44, "unenhanced_sommerfeld_coefficient_mJ_per_K2_per_mol_of_atoms": 3.4, "density_g_per_cm3": 9.47, "volume_Å3_per_atom": 15.05, "magnetic_order": "none", "dimensions_of_bonding": 3, "is_polar": false, "nearest_neighbours_Å": {"Ni–Ni": 2.52, "Ce–Ni": 2.95}, "neighbours": {"Ce": "12 Ni at 2.95 Å and 4 Ce at 3.08 Å", "Ni": "6 Ni at 2.52 Å and 6 Ce at 2.95 Å [icosahedron]"}, "lowest_mixture_of_other_formulas": [{"formula": "CeNi3", "space_group": "P6_3/mmc", "share_of_atoms": 0.667, "formation_energy_eV_per_atom": -0.329, "structure_is_from": "the Materials Project"}, {"formula": "CeNi", "space_group": "Fd-3m", "share_of_atoms": 0.333, "formation_energy_eV_per_atom": -0.386, "structure_is_from": "Alexandria"}], "energy_above_that_mixture_meV_per_atom": 35}, "measured": ["Measured at an unlisted temperature: a = 7.225 Å (Metallofizika 52, 119, 1974; COD 1524647). The relaxed volume is 4.2% smaller.", "Measurements find no magnetic order, at 4.2 K (quoted by Lunde et al., arXiv:2511.11260, 2025).", "The measured Sommerfeld coefficient is 24.9 mJ/K² per mole of formula units, between 1 and 10 K, from the heat capacity (Silva and Hill, Journal of Physics C: Solid State Physics, 1972).", "Measured: Sommerfeld coefficient 9.8 mJ/(K²·mol of atoms) (MgCu2 type, low-temperature linear term).", "Measured: Sommerfeld coefficient 8.3 mJ/(K² mol of atoms) (between 1 and 10 K, from the heat capacity).", "Measured: band gap 0 eV (Laves, a metal, no gap).", "Measured: volume 15.87 Å³/atom (diffraction).", "Measured: volume 15.71 Å³/atom (diffraction)."], "notes_on_the_results": {"notes": ["Another structure of this formula, one built by analogy in space group P6_3/mmc, lies 4 meV per atom below the crystal, which counts as a tie, and has nearly the same volume.", "The relaxed crystal is itself among the listed phases, one from the Materials Project, and the Materials Project or the COD lists a sample in its space group.", "No lower state came from starting with parallel or opposed spins. The first, coarse run had moments, which died in the relaxation."]}, "run_times": {"relaxation_and_ground_state": ["r²SCAN single point, 16 runs: from 7 s (6 atoms, 7×7×7 k-mesh, light settings) to 2.3 min (12 atoms, 256 k-points, spin-polarised, light settings) on 4 vCPUs (AMD EPYC), summing to 12 min.", "r²SCAN relaxation, 2 runs (6 atoms, 432 k-points, spin-polarised, 4 steps): 63 to 65 s each on 4 vCPUs (AMD EPYC).", "r²SCAN single point with band energies (6 atoms, 8×8×8 k-mesh, bands at 96 k-points): 18 s on 4 vCPUs (AMD EPYC).", "Together these used 59 vCPU-minutes."]}}